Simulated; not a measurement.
{"formula": "BaCaAgBi", "space_group": "F-43m", "property": "band gap", "method": {"name": "HSE06, without phonons or spin–orbit coupling, but for the values that name the coupling", "program": "dft", "known_error": "In our tests on 80 compounds of Cu or Ag, HSE06 missed the measured gap by 0.35 eV on average, and was usually too narrow."}, "notes": ["HSE06's band edges were sought on its k-mesh, at points where the ground state's bands lie at or near their edges, and where its own levels pointed to a narrower gap. So a place that symmetry doesn't fix is usually taken from those bands, and is only rough.", "The change that spin–orbit coupling makes to the gap is from HSE06 made self-consistent with it.", "Coordinates of k are in the reciprocal axes of the conventional cell.", "The remaining notes are on the crystal's structure and ground state.", "The ground state's two gaps alone don't show whether spin–orbit coupling has inverted the bands."], "caution": "Some of these results are doubtful; see the notes after them.", "values": {"band_gap_eV": 0.18, "gap_type": "indirect", "valence_top_at": "L", "conduction_bottom_at": "near k = (0.4, 0, 0)", "least_direct_gap_eV": 0.61, "least_direct_gap_at": "near k = (0.53, 0.51, 0.46)", "band_gap_with_spin_orbit_eV": 0.11, "least_direct_gap_with_spin_orbit_eV": 0.48}, "structure": {"cell": {"a": 8.002}, "sites": [["Ba", "4a", 0, 0, 0], ["Ca", "4b", 0.5, 0.5, 0.5], ["Ag", "4c", 0.25, 0.25, 0.25], ["Bi", "4d", 0.75, 0.75, 0.75]], "relaxed_in": "r²SCAN+rVV10", "starting_structure": "a calculated one from the Alexandria database"}, "ground_state": {"method": "r²SCAN+rVV10", "program": "dft", "energy_above_hull_meV_per_atom": 130, "band_gap_eV": 0.14, "band_gap_with_spin_orbit_eV": 0.09, "magnetic_order": "none"}, "notes_on_the_results": {"notes": ["In so narrow a gap the coupling may have inverted the bands, which this calculation doesn't check."]}, "run_times": {"this_property": ["HSE06 single point with band energies, 4 runs (4 atoms, 5×5×5 k-mesh): from 16 s (bands at 11 k-points) to 20 s (bands at 10 k-points) on 16 vCPUs (AMD EPYC), summing to 75 s.", "HSE06+SOC single point with band energies, 4 runs (4 atoms, 5×5×5 k-mesh): from 2.0 min (bands at 15 k-points) to 2.3 min (bands at 14 k-points) on 16 vCPUs, summing to 8.4 min.", "Together these used 2.6 vCPU-hours."]}}